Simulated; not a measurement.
{"formula": "La3Mg3IrPd2", "space_group": "P-62m", "property": "Bader charges", "method": {"name": "r²SCAN, with Bader's analysis of the density", "program": "our DFT code", "known_error": "In our tests on over 100 crystals, our DFT code's and VASP's mean charges of an element differed by 0.01 e in the median, and by about 0.3 e at most, in perchlorates, where our DFT code's match a calculation with all the electrons."}, "notes": ["A Bader charge is not an oxidation state: in a salt it's usually smaller, and in an alloy it also counts how the atoms share the space.", "Our own script averages the atoms' charges, and gives any maximum of the density on a bond between two like atoms of a non-metal or metalloid to those atoms.", "Electrons between the atoms, as in an electride, count as an atom's unless the density has a maximum there.", "The values leave out spin–orbit coupling."], "structure": {"cell": {"a": 7.602, "c": 4.251}, "sites": [["La", "3f", 0.4071, 0, 0], ["Mg", "3g", 0.7693, 0, 0.5], ["Ir", "1a", 0, 0, 0], ["Pd", "2d", "1/3", "2/3", 0.5]], "relaxed_in": "r²SCAN", "starting_structure": "a calculated one from the Open Quantum Materials Database"}, "values": {"mean_charges_e": {"La": 1.3, "Mg": 1.32, "Ir": -3.6, "Pd": -2.13}, "mean_basin_volumes_Å3": {"La": 24.2, "Mg": 8.6, "Ir": 44.8, "Pd": 34.8}}, "ground_state": {"method": "r²SCAN", "program": "our DFT code", "energy_above_hull_meV_per_atom": 19, "magnetic_order": "none"}, "run_times": {"this_property": ["Our DFT code, r²SCAN single point with Bader charges (9 atoms, 588 k-points): 46 s on 4 vCPUs (AMD EPYC)."]}}